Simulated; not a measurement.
{"material": "amorphous Hf₀.₈P₀.₂O₂.₁ on Ge", "family": "amorphous insulators on silicon, germanium and other cubic channels", "design": {"channel": "Ge", "host": "Hf", "guest": "P", "share": 0.2, "nitrogen": 0}, "what": "one cell of amorphous Hf₀.₈P₀.₂O₂.₁", "formula": "Hf24O63P6", "method": "Quenched from the melt with the learned potential PET-MAD, which also gave the vibrations, and relaxed with its cell in r²SCAN (our DFT code). The gap with vibrations is from one snapshot, so its difference from the gap at rest is noisy. A gap is at Γ. It passes over one filled level for every 20 anions, and up to as many empty ones that are spread over fewer than ten atoms. The optical permittivity is from r²SCAN in VASP.", "check_against_measurements": {"summary": "This method failed its check, against internal photoemission from one group on 12 channels and photoemission from seven groups on silicon. Between channels, a change in the insulator's conduction edge over the channel's valence edge was 0.68 eV off (root mean square), where 0.5 was allowed and predicting no change gives 0.70. A change of insulator was 0.69 eV off for electrons, against 0.64, and 0.87 for holes, against 0.92. Without silica, both were about twice as far off as predicting no change. Against internal photoemission, the conduction edges of insulators other than silica lay 0.5 eV too low on silicon, on average, and 0.5 eV too high on germanium. Barriers for holes were 0.7 eV too high on average, and Al₂O₃'s and HfO₂'s on silicon 0.9 to 2.3 eV too high. Nine of the alloy channels weren't compared, SiGe among them. The channel's gap, which the barrier for electrons subtracts, is unchecked, as are the density, the permittivity and the bonds.", "properties": {}}, "caveats": ["By our own rule, a cell is partly crystallised if its cations' strongest Bragg peak is over half a perfect crystal's. Glassy ones have 0.15 to 0.4 of it, and some lie between.", "The hybrid's gaps of these glasses can miss those of real films by about 2 eV either way. Silica's is 9.9 eV against a measured 8.9 (Afanas'ev and Stesmans, 2000)."], "quench_ps": 13.8, "partly_crystallised": false, "density_g_cm3": 6.877, "optical_permittivity_zz": 3.48, "gap_ev": {"r2scan": 5.021, "hse06": 6.001, "dielectric_dependent_pbe0": 7.144, "dielectric_dependent_pbe0_with_vibrations": 6.968}, "cations": {"Hf": {"anions_around": 6.125, "median_bond_angstrom": 2.104}, "P": {"anions_around": 4.0, "median_bond_angstrom": 1.534}}, "largest_force_left_ev_angstrom": 0.055, "structure_from_learned_potential": {"lattice_angstrom": [[11.006, 0.0, 0.0], [0.0, 11.006, 0.0], [0.0, 0.0, 11.006]], "sites_fractional": [["O", 0.0397, 0.8126, 0.623], ["O", 0.159, 0.0832, 0.2241], ["O", 0.3814, 0.095, 0.7202], ["Hf", 0.4101, 0.639, 0.5719], ["Hf", 0.0317, 0.7573, 0.9733], ["Hf", 0.678, 0.5701, 0.8254], ["O", 0.1207, 0.8161, 0.3302], ["O", 0.5451, 0.6117, 0.6962], ["Hf", 0.1373, 0.7307, 0.4834], ["O", 0.7769, 0.7795, 0.2962], ["O", 0.8406, 0.1594, 0.8521], ["P", 0.4797, 0.2809, 0.2873], ["Hf", 0.1567, 0.5256, 0.7925], ["Hf", 0.3337, 0.5086, 0.3044], ["O", 0.4825, 0.0045, 0.9038], ["O", 0.1447, 0.2365, 0.7136], ["O", 0.0628, 0.2932, 0.407], ["Hf", 0.8552, 0.535, 0.6166], ["O", 0.0067, 0.5969, 0.495], ["O", 0.2598, 0.5983, 0.4459], ["Hf", 0.9057, 0.0213, 0.9684], ["O", 0.5489, 0.3802, 0.2209], ["O", 0.7328, 0.5472, 0.9938], ["O", 0.0712, 0.2864, 0.1449], ["O", 0.4104, 0.7293, 0.9684], ["O", 0.1988, 0.7443, 0.0687], ["O", 0.0738, 0.9305, 0.0354], ["Hf", 0.977, 0.1652, 0.263], ["O", 0.0519, 0.1357, 0.9071], ["O", 0.8248, 0.2566, 0.2542], ["O", 0.8824, 0.8028, 0.0739], ["O", 0.7315, 0.1683, 0.5168], ["O", 0.8052, 0.6654, 0.7392], ["O", 0.99, 0.5966, 0.0513], ["O", 0.7274, 0.9679, 0.995], ["Hf", 0.663, 0.7836, 0.6564], ["Hf", 0.2149, 0.1113, 0.8219], ["Hf", 0.7473, 0.9176, 0.1848], ["O", 0.2235, 0.0585, 0.5369], ["O", 0.5298, 0.0674, 0.5013], ["O", 0.6586, 0.7621, 0.1017], ["P", 0.3139, 0.6635, 0.0399], ["O", 0.3626, 0.621, 0.1625], ["Hf", 0.9832, 0.2827, 0.8011], ["P", 0.0376, 0.909, 0.7209], ["O", 0.9529, 0.8821, 0.8337], ["O", 0.892, 0.485, 0.2312], ["O", 0.3495, 0.9024, 0.1466], ["O", 0.4943, 0.7827, 0.2839], ["O", 0.9213, 0.235, 0.6354], ["O", 0.2825, 0.3911, 0.1507], ["Hf", 0.7871, 0.104, 0.6809], ["Hf", 0.2538, 0.2142, 0.1329], ["O", 0.1391, 0.5213, 0.2681], ["O", 0.0942, 0.6841, 0.8229], ["O", 0.9795, 0.0698, 0.4127], ["O", 0.7539, 0.4366, 0.7317], ["O", 0.8931, 0.0412, 0.1523], ["O", 0.2914, 0.5505, 0.6826], ["O", 0.7592, 0.9327, 0.6479], ["O", 0.8252, 0.4328, 0.4575], ["Hf", 0.1083, 0.4569, 0.0908], ["O", 0.5347, 0.7829, 0.5192], ["O", 0.6825, 0.565, 0.2563], ["Hf", 0.0684, 0.1574, 0.5378], ["O", 0.4221, 0.1823, 0.2109], ["O", 0.0906, 0.3929, 0.9155], ["O", 0.006, 0.4597, 0.7067], ["O", 0.3875, 0.9667, 0.3529], ["O", 0.5554, 0.966, 0.1716], ["O", 0.2969, 0.7986, 0.5606], ["P", 0.4507, 0.9063, 0.2444], ["O", 0.5951, 0.2302, 0.3614], ["Hf", 0.8049, 0.637, 0.1296], ["O", 0.3844, 0.3362, 0.3719], ["P", 0.6407, 0.1083, 0.4334], ["O", 0.9856, 0.0275, 0.6678], ["O", 0.5039, 0.9197, 0.6931], ["O", 0.6337, 0.7665, 0.8433], ["O", 0.2916, 0.17, 0.9693], ["Hf", 0.7317, 0.3959, 0.3049], ["Hf", 0.1716, 0.9077, 0.1863], ["P", 0.5011, 0.0378, 0.7711], ["Hf", 0.5694, 0.8537, 0.9792], ["O", 0.611, 0.1181, 0.7494], ["Hf", 0.3758, 0.9659, 0.5414], ["O", 0.6976, 0.0209, 0.3458], ["O", 0.7383, 0.663, 0.5244], ["O", 0.2527, 0.5548, 0.9725], ["O", 0.4847, 0.5652, 0.4162], ["Hf", 0.6316, 0.693, 0.3776], ["O", 0.1649, 0.9368, 0.7738], ["Hf", 0.002, 0.4616, 0.3737]]}, "structure_after_r2scan": {"lattice_angstrom": [[10.595, 0.079, 0.121], [0.079, 11.249, 0.063], [0.121, 0.063, 11.099]], "sites_fractional": [["O", 0.0392, 0.8187, 0.6222], ["O", 0.16, 0.0807, 0.2164], ["O", 0.3802, 0.0975, 0.7058], ["Hf", 0.4049, 0.6393, 0.5707], ["Hf", 0.0413, 0.7617, 0.9727], ["Hf", 0.6662, 0.5812, 0.8303], ["O", 0.113, 0.8162, 0.3223], ["O", 0.537, 0.6295, 0.7008], ["Hf", 0.1288, 0.7328, 0.4765], ["O", 0.7798, 0.7799, 0.2925], ["O", 0.8404, 0.1523, 0.8514], ["P", 0.4722, 0.2815, 0.2984], ["Hf", 0.1529, 0.5242, 0.7986], ["Hf", 0.3407, 0.5069, 0.3026], ["O", 0.4526, 0.9922, 0.8904], ["O", 0.1505, 0.2281, 0.7217], ["O", 0.0705, 0.2986, 0.4109], ["Hf", 0.849, 0.5306, 0.6212], ["O", 0.0069, 0.5941, 0.4987], ["O", 0.2615, 0.6061, 0.4378], ["Hf", 0.9076, 0.019, 0.969], ["O", 0.5359, 0.3868, 0.2339], ["O", 0.7283, 0.56, 0.9956], ["O", 0.0672, 0.2848, 0.1495], ["O", 0.4211, 0.7134, 0.9609], ["O", 0.2082, 0.7397, 0.0723], ["O", 0.0893, 0.9293, 0.0331], ["Hf", 0.9733, 0.1617, 0.2638], ["O", 0.0552, 0.134, 0.9167], ["O", 0.8224, 0.2629, 0.2508], ["O", 0.8841, 0.8138, 0.0674], ["O", 0.7174, 0.1641, 0.5274], ["O", 0.8034, 0.6631, 0.7384], ["O", 0.9902, 0.6068, 0.0526], ["O", 0.717, 0.9749, 0.0021], ["Hf", 0.6647, 0.786, 0.6535], ["Hf", 0.2238, 0.1055, 0.8318], ["Hf", 0.7508, 0.9206, 0.1864], ["O", 0.2247, 0.0573, 0.5279], ["O", 0.5281, 0.0466, 0.4672], ["O", 0.653, 0.7716, 0.1033], ["P", 0.3213, 0.6534, 0.0384], ["O", 0.3767, 0.6099, 0.157], ["Hf", 0.9851, 0.2781, 0.8062], ["P", 0.0433, 0.9116, 0.7191], ["O", 0.9566, 0.886, 0.8342], ["O", 0.9046, 0.4816, 0.2268], ["O", 0.3725, 0.8943, 0.1291], ["O", 0.4906, 0.7735, 0.2867], ["O", 0.9194, 0.2375, 0.6404], ["O", 0.2809, 0.3894, 0.1509], ["Hf", 0.7917, 0.0977, 0.6812], ["Hf", 0.2534, 0.2181, 0.1301], ["O", 0.1438, 0.523, 0.2684], ["O", 0.0927, 0.682, 0.8221], ["O", 0.978, 0.0823, 0.421], ["O", 0.7334, 0.446, 0.7356], ["O", 0.8976, 0.043, 0.1499], ["O", 0.2867, 0.545, 0.6794], ["O", 0.7636, 0.9313, 0.6414], ["O", 0.821, 0.4353, 0.4559], ["Hf", 0.0952, 0.456, 0.0988], ["O", 0.5332, 0.7832, 0.515], ["O", 0.6862, 0.568, 0.2534], ["Hf", 0.0735, 0.1661, 0.5391], ["O", 0.4201, 0.1849, 0.2214], ["O", 0.0798, 0.3935, 0.9236], ["O", 0.0022, 0.4547, 0.7122], ["O", 0.3523, 0.9435, 0.3401], ["O", 0.5615, 0.9722, 0.2101], ["O", 0.2886, 0.7953, 0.5581], ["P", 0.4503, 0.8958, 0.247], ["O", 0.5946, 0.2326, 0.3655], ["Hf", 0.8041, 0.6461, 0.1259], ["O", 0.3719, 0.3347, 0.3831], ["P", 0.6471, 0.1079, 0.4268], ["O", 0.9907, 0.0305, 0.6695], ["O", 0.5018, 0.9188, 0.6824], ["O", 0.6374, 0.7802, 0.8424], ["O", 0.3018, 0.1813, 0.9674], ["Hf", 0.7309, 0.4011, 0.3041], ["Hf", 0.1847, 0.908, 0.1858], ["P", 0.4931, 0.031, 0.7626], ["Hf", 0.5639, 0.858, 0.9784], ["O", 0.6112, 0.1036, 0.7581], ["Hf", 0.3722, 0.9555, 0.5327], ["O", 0.7323, 0.0407, 0.3413], ["O", 0.7428, 0.6642, 0.525], ["O", 0.2528, 0.5509, 0.9744], ["O", 0.4937, 0.5601, 0.4228], ["Hf", 0.6356, 0.6899, 0.3802], ["O", 0.1752, 0.9355, 0.7689], ["Hf", 0.0065, 0.4621, 0.3783]]}, "run_times": ["r²SCAN and HSE06 on the channel's crystal in our DFT code (8 atoms): 44 s on 16 vCPUs (Intel Xeon).", "melt, quench and vibrations of the glass with PET-MAD, 6 runs (93 atoms): 1,009 to 1,897 s each on 4 vCPUs (AMD EPYC, Intel Xeon).", "r²SCAN relaxation of the glass in our DFT code, 6 runs (93 atoms): 113 to 845 s each on 16 vCPUs (AMD EPYC).", "levels of the glass in our DFT code, once with HSE06 and twice with dielectric-dependent PBE0, 6 runs (93 atoms): 370 to 1,429 s each on 16 vCPUs (AMD EPYC, Intel Xeon).", "melt and quench of the insulator on the channel with PET-MAD, 10 runs (228 atoms): 677 to 1,354 s each on 16 vCPUs (AMD EPYC, Intel Xeon).", "r²SCAN relaxation of the stack in our DFT code, 10 runs (228 atoms): 340 to 886 s each on 16 vCPUs (AMD EPYC, Intel Xeon)."]}